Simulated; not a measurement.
{"formula": "CoSc2IO8", "space_group": "Cmmm", "property": "orbital make-up of the electronic states", "method": {"name": "r²SCAN, with Löwdin's projections of the states", "program": "our DFT code", "known_error": "In our tests on 61 crystals, our DFT code and VASP agreed within 0.05 eV on a centre and 1 point on a share nine times in ten, but another choice of orbitals often changes a share by 10 to 60% of itself, and typically moves a centre by 0.1 eV, or by 0.3 for an early metal's d and 0.7 for a metal's p."}, "notes": ["Our DFT code projects the states on free atoms' orbitals, made orthogonal by Löwdin's method, and our own script averages over energy, so counts and shares are approximate.", "A shell's centre is the mean energy of the middle 80% of its filled states, over all its element's atoms, and its marks are the means around their 10% and 90% points. Its count includes its share of the bonds, so a formally empty shell has one too.", "What a shell has below the lowest energy that is counted, as in the 2s bands of N, O and F, is left out, so its count can be short.", "Energies are from the valence-band top, and states are counted down to −12 eV. A shell may have gaps between its marks, so its centre is a mean and needn't be a level. Weight in a distant band can pull a mark far out, and the centre too.", "The shares of the highest filled and the lowest empty state are means over any states that are degenerate with them. Those within 0.3 eV can differ, since a flatter band nearby can outweigh that state.", "The rest of the states lies in shells that aren't named, such as most elements' outer s, or in no orbital, as between the atoms. Most metals' empty p shells aren't projected on, so their neighbours' counts and shares take in part of that weight.", "The d shell of Sc is wide enough to take in part of the neighbours' states, so its weight in the filled states can be too high.", "These states are calculated without spin–orbit coupling, which would split I 5p.", "The remaining notes are on the crystal's structure and ground state.", "r²SCAN can choose the wrong magnetic order, or give one to a crystal that really has none."], "caution": "The crystal's structure or ground state is in some doubt; see the notes after the results.", "structure": {"cell": {"a": 6.444, "b": 6.763, "c": 6.284}, "sites": [["Co", "2a", 0, 0, 0], ["Sc", "4l", 0, 0.5, 0.2412], ["I", "2d", 0, 0, 0.5], ["O", "4g", 0.2879, 0, 0], ["O", "4h", 0.2899, 0, 0.5], ["O", "8n", 0, 0.1857, 0.276]], "relaxed_in": "r²SCAN", "starting_structure": "a calculated one from the Alexandria database"}, "values": {"filled_shells": {"Co 3d": {"electrons_per_atom": 6.8, "centre_eV": -3.35, "lower_mark_eV": -5.6, "upper_mark_eV": -0.6}, "Sc 3d": {"electrons_per_atom": 1.2, "centre_eV": -3.1, "lower_mark_eV": -6.1, "upper_mark_eV": -1.2}, "I 5p": {"electrons_per_atom": 1.4, "centre_eV": -6.86, "lower_mark_eV": -7.2, "upper_mark_eV": -5.6}, "O 2p": {"electrons_per_atom": 5.0, "centre_eV": -2.78, "lower_mark_eV": -6.0, "upper_mark_eV": -0.9}}, "shares_within_0.3_eV_of_the_valence_band_top_percent": {"O 2p": 61, "Co 3d": 29, "Sc 3d": 4, "the rest": 6}, "shares_within_0.3_eV_of_the_conduction_band_bottom_percent": {"Co 3d": 78, "O 2p": 17, "Sc 3d": 4, "the rest": 1}, "shares_of_the_highest_filled_state_percent": {"O 2p": 62, "Co 3d": 28, "Sc 3d": 4, "the rest": 6}, "shares_of_the_lowest_empty_state_percent": {"Co 3d": 82, "O 2p": 13, "Sc 3d": 3, "the rest": 1}}, "ground_state": {"method": "r²SCAN", "program": "our DFT code", "energy_above_hull_meV_per_atom": 24, "magnetic_order": "antiferromagnetic"}, "notes_on_the_results": {"notes": ["The remaining notes are on the crystal's structure and ground state.", "Without a U, the gap in r²SCAN of a compound with moments on an open d shell can be several times too narrow."]}, "run_times": {"this_property": ["Our DFT code, r²SCAN single point with density of states (24 atoms, 96 k-points, 768-point k-mesh for the density of states, spin-polarised): 91 s on 16 vCPUs (Intel Xeon)."]}}